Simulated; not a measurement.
{"formula": "PdTeBr2", "space_group": "P-1", "property": "one free layer's structure and bands, and the energy to peel it off the crystal", "method": {"name": "r²SCAN+rVV10, with HSE06 for the gap that is marked so", "program": "dft", "known_error": "In our tests its exfoliation energies lay within the wide scatter of measurements for three crystals and 35% under the one measurement for a fourth, the gaps of 11 monolayers were on average a fifth narrower than tunnelling spectra give on a substrate (which itself narrows them), and the ionisation energies of three dichalcogenides were within 0.15 eV of the usual values on a substrate, so that with the narrow gaps their affinities came out 0.4 to 0.6 eV too large, while wide-gap BN's ionisation energy was 1.5 eV too small. Those tests were all without HSE06."}, "notes": ["Here k is in the reciprocal vectors of the layer's cell.", "The layer's other figures leave out spin–orbit coupling.", "The shortest contact between the crystal's layers is Br–Br.", "The layer was relaxed with about 14 Å of vacuum between its images, keeping its symmetry, and wasn't tested for distortions or unstable vibrations. Its cell is converged to about 0.3% by its stress, with any steps made between relaxations in fixed cells.", "The space group and the ground state are the bulk crystal's, as are the sizes of the errors in the later notes, though their warnings about the method hold for the layer too."], "caution": "Some of these results are doubtful; see the notes after them.", "structure": {"free_layer": {"layer_group_in_its_standard_setting": "p-1", "cell": {"a": 4.005, "b": 6.774, "gamma": 93.9}, "columns": ["element", "x", "y", "height_Å"], "atoms": [["Pd", 0.7639, 0.7539, -0.106], ["Pd", 0.2361, 0.2461, 0.106], ["Te", 0.7126, 0.4188, -1.322], ["Te", 0.2874, 0.5812, 1.322], ["Br", 0.3556, 0.5153, -3.408], ["Br", 0.2129, 0.9498, -1.533], ["Br", 0.7871, 0.0502, 1.533], ["Br", 0.6444, 0.4847, 3.408]], "relaxed_in": "r²SCAN+rVV10"}, "bulk_crystal": {"cell": {"a": 4.04, "b": 6.824, "c": 8.331, "alpha": 70.05, "beta": 84.22, "gamma": 85.53}, "sites": [["Pd", "2i", 0.2347, 0.2565, 0.4897], ["Te", "2i", 0.3161, 0.991, 0.3297], ["Br", "2i", 0.1841, 0.4739, 0.6916], ["Br", "2i", 0.2949, 0.7908, 0.9338]], "relaxed_in": "r²SCAN+rVV10", "starting_structure": "a calculated one, made by putting other elements into a structure from the Materials Project or the Crystallography Open Database and relaxing it with the learned potential PET-OMat"}}, "values": {"exfoliation_energy_meV_per_Å2": 19.1, "exfoliation_energy_meV_per_atom": 66, "layer_band_gap_eV": 1.23, "layer_gap_is_direct": null, "layer_least_direct_gap_eV": 1.25, "layer_least_direct_gap_at": "a point near k = (0.14, 0.29)", "layer_band_gap_hse06_eV": 1.74, "layer_band_gap_with_spin_orbit_eV": 1.21, "layer_ionisation_energy_eV": 6.59, "layer_electron_affinity_eV": 5.36, "layer_magnetic_order": "none", "layer_thickness_between_outermost_nuclei_Å": 6.82, "layer_strain_when_freed_percent": {"least": -1.3, "greatest": -0.3}, "layer_spacing_in_the_crystal_Å": 7.81, "shortest_contact_between_layers_Å": 3.5}, "ground_state": {"method": "r²SCAN+rVV10", "program": "dft", "energy_above_hull_meV_per_atom": 0, "magnetic_order": "none"}, "notes_on_the_results": {"notes": ["The layer's gap comes out indirect, with its valence top at a point near k = (0.11, 0.17) and its conduction bottom at a point near k = (0.42, 0.08), but by under 0.1 eV, too little for the method to settle.", "In HSE06, by the DFT code, at the same positions and without spin–orbit coupling, the layer's gap is 1.74 eV, direct or nearly so. The crystal's gap in HSE06 is 1.25 eV.", "In the DFT code's r²SCAN+rVV10, the layer's gap is 1.21 eV with spin–orbit coupling and 1.23 eV without.", "The remaining notes are on the crystal's structure and ground state.", "Learned potentials relaxed some other structures of this formula and put them higher, and DFT didn't calculate them, so one may still be lower.", "In our tests on compounds of Rh, Ir, Pd, Pt or Au with oxygen or a halogen, so narrow a gap in r²SCAN+rVV10 was typically 45 to 65% narrower than HSE06's, which may itself be too wide."]}, "run_times": {"this_property": ["r²SCAN+rVV10 single point, 6 runs (8 atoms, 200 k-points): 7 to 26 s each on 16 vCPUs, summing to 74 s.", "r²SCAN+rVV10 single point, 3 runs (8 atoms, cell with vacuum): from 17 s (40 k-points) to 49 s (24 k-points) on 4 vCPUs, summing to 84 s.", "r²SCAN+rVV10 relaxation in a fixed cell, 6 runs (8 atoms, 40 k-points, cell with vacuum): from 9 s to 27 s (both of those: 6 steps) on 16 vCPUs, summing to 88 s.", "r²SCAN+rVV10 single point with band energies, 4 runs (8 atoms, cell with vacuum): from 6 s (24 k-points, bands at 46 k-points) to 22 s (24 k-points, bands at 73 k-points) on 16 vCPUs, summing to 49 s.", "r²SCAN+rVV10 single point with band energies, 2 runs (8 atoms, bands at 15 k-points, cell with vacuum): 14 s (24 k-points) and 42 s (18 k-points) on 4 vCPUs.", "HSE06 single point with band energies (8 atoms, 24 k-points, bands at 6 k-points, cell with vacuum): 39 s on 32 vCPUs (Intel Xeon).", "HSE06 single point with band energies (8 atoms, 72 k-points, bands at 4 k-points): 18 s on 16 vCPUs (AMD EPYC).", "HSE06 single point (8 atoms, 72 k-points): 12 s on 16 vCPUs (AMD EPYC).", "r²SCAN+rVV10+SOC single point with band energies (8 atoms, 15 k-points, bands at 16 k-points, cell with vacuum): 10 s on 16 vCPUs (AMD EPYC).", "Together these used 97 vCPU-minutes."]}}